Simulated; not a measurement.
{"property": "formation energy and charge levels of a defect in a 2D semiconductor or insulator", "host": "monolayer ZrS₂ (1T)", "formula": "ZrS2", "defect": "Ta on a site of Zr", "symbol": "Ta_Zr", "series": ["Atoms on a site of Zr, in monolayer ZrS₂, with what is put in changing", "Monolayers with Ta on the site of a cation, with the host changing"], "method": "Plane-wave PAW DFT in our DFT code, on a free-standing monolayer that repeats only in its plane, with no symmetry and no vibrations. r²SCAN+rVV10 made 44 rough relaxations in a cell of 36 sites at one k-point, from different sites, remade bonds, random moves and net spins, and from the lowest neutral shapes among 120 relaxations in the learned potential PET-MAD and in another. r²SCAN+rVV10 relaxed the lowest few at each charge in the main cell of 108 sites at Γ, and HSE06, which has no dispersion here, relaxed the lowest few of those, and each charge's shape at the next. r²SCAN+rVV10 also tried HSE06's lowest. rev-vdW-DF2 relaxed only r²SCAN+rVV10's lowest, or failing that HSE06's. Each of these three functionals has its own lattice, which is held. Forces were brought under 0.025 eV/Å. The charges from −2 to +2 were tried. The screened hybrid is a single point on HSE06's structure. It is r²SCAN with a share of exact exchange that follows the sheet's calculated screening, from 9% at short range to 100% at long range. Spin–orbit coupling is only in the values that name it, which are single points with any moment along the normal. Each listed charge's lowest state in the main cell was tested by our DFT code's search for lower electronic states. A charged cell is corrected to a lone defect by our own form of the dielectric-slab correction (after Komsa and others, Phys. Rev. X 4, 031044), with r²SCAN+rVV10's static polarisabilities and the far atoms' potentials.", "lab_check_and_known_error": "This kind missed its lab check for levels, sites and ionisation energies, and passed it for the type of doping. The levels were measured by tunnelling in Mo and W dichalcogenides on substrates, while these sheets are free, and are themselves uncertain by 0.1 to 0.35 eV. With spin–orbit shifts added, HSE06's one-electron levels missed 21 measured depths by 0.30 eV on average (14% of the gap, against a mark of 10%), mostly by being shallower, and ordered 87% of clearly different pairs rightly. Its charge transition levels missed 12 by 0.29 eV (15%), the screened hybrid's by 0.27 (14%), and both ordered only 55% rightly. HSE06 had the measured type of doping in 24 of 26 cases, and the site, shape or spin in 10 of 14, some of them measured on thicker crystals, and two hosts' ionisation energies missed by 3% on average. Before doubtful measurements were set aside those were 25 of 29, 10 of 15 and, for three hosts, 6%. No formation energy was checked against a measurement. In r²SCAN+rVV10, and mostly in Mo and W dichalcogenides, a cell about twice as large moved formation energies and levels by 0.02 eV on average (under 1% of the mean energy or gap), though a shallow carrier's can move by 0.2. In that functional VASP repeated 49 formation energies to 0.02 eV on average (0.7% of their mean size), and 99 levels to under 0.01 eV (0.3% of the gap). In 59 cases from across this kind, a search with three times the starts found an HSE06 state that was over 0.1 eV lower (4% of a typical gap) at 10 of 195 charges, by up to 0.85 eV, though at none in a Mo or W dichalcogenide.", "definitions": "A defect counts as named while its guests stay near their sites and no other atom leaves its own by most of a bond. Other defects of the same atoms, such as swaps, weren't searched in full. Charge transition levels are thermodynamic, between the lowest shapes and spins found at each charge, and include the weakly screened energy of charging a sheet in vacuum. Of the band gaps, only the screened hybrid's and G₀W₀'s have that energy too, so a level just beyond another method's edge (a negative depth) can be inside a free sheet's gap. The screened hybrid's depths can be a few tenths of an eV too large, as its gap is mostly wider than G₀W₀'s and lacks spin–orbit coupling. A substrate or a dielectric would narrow the gap, and make donors and acceptors shallower. A carrier spreads over the cell if its mean weight on the outer half of the atoms is over 60% of that on all. A charge that is only such a carrier isn't counted, and a method that doesn't hold a charge has no value for its levels. A defect that is positive at mid-gap acts as a donor, and one that is negative as an acceptor, while a neutral one may still be a deep trap. There two charges are given where a level lies within 0.1 eV, and a neutral defect's spread carrier counts as given up. The screening length is 2π times the in-plane polarisability. One-electron levels are Kohn–Sham eigenvalues above that method's valence band, aligned by the far atoms with no charge correction. They're among the ten bands on either side of the last filled one, less those that spread over the cell. Without spin or spin–orbit coupling each holds two electrons. HSE06's solid reservoirs have r²SCAN+rVV10's cells, which are scaled to its own minimum unless they hold layers, chains or molecules. In a limit that is rich in one of the host's elements, the monolayer sets the other's, and no further compound is considered. A method in which the monolayer is unstable against its elements has no such limits. Heights count from the bent sheet, and nearest atoms are in Å from the defect's middle, with z along the normal. Moments are Hirshfeld's. A small v is a vacancy.", "notes": ["At the charge +2, r²SCAN+rVV10 didn't hold a further hole at the defect.", "In HSE06 the charge -1 is stable over less than 0.15 eV, which is within the method's error.", "In the screened hybrid the charge -2 is stable over less than 0.15 eV, which is within the method's error."], "host_values": {"lattice_constants_Å": {"HSE06": [3.678], "r²SCAN+rVV10": [3.678], "rev-vdW-DF2": [3.664]}, "bonds_in_HSE06_Å": {"Zr–S": [2.56]}, "band_gap_eV": {"HSE06": 2.05, "screened hybrid": 2.86, "r²SCAN+rVV10": 1.54, "rev-vdW-DF2": 1.14, "r²SCAN+rVV10 with spin–orbit coupling": 1.49, "G₀W₀ from r²SCAN, on HSE06's structure": 2.77}, "valence_band_from_the_vacuum_eV": {"HSE06": -7.11, "screened hybrid": -7.51, "r²SCAN+rVV10": -6.8, "rev-vdW-DF2": -6.59, "r²SCAN+rVV10 with spin–orbit coupling": -6.76}, "static_screening_length_in_r²SCAN+rVV10_Å": 122.3, "carriers_trapped_by_the_perfect_sheet": {"about": "In the same cells and methods, the sheet with no defect was searched for a pair of holes or of electrons that traps itself, from joined atoms and broken bonds, and in HSE06 for a single carrier, from a few distortions. A positive depth means that they are lower trapped than in the band, and a negative one that the state is metastable. No barrier to trapping was calculated, and none of this was checked against a measurement.", "states": [{"carriers": "two holes", "structure_in_HSE06": "Of the host's atoms, these have drawn together: S–S from 3.68 to 2.08 Å. Of the host's atoms, these have drawn apart: S–Zr from 2.56 to 3.67 Å (×2). The sheet bends by 0.3 Å across the cell.", "transition": "(+2/0)", "above_the_valence_band_eV": {"HSE06": -0.04, "screened hybrid": 0.24, "r²SCAN+rVV10": -0.44}}]}, "formation_energy_eV_per_formula_unit": {"HSE06": -5.29, "r²SCAN+rVV10": -5.19, "rev-vdW-DF2": -4.7}}, "formation_energy_when_neutral_eV": {"from bcc Ta and hcp Zr": {"HSE06": 2.34, "r²SCAN+rVV10": 2.32, "rev-vdW-DF2": 2.01}, "on the two limits": "They are lower bounds, since a guest's own compounds with the host's elements may form first, which can raise them by several eV.", "Zr-rich, with Ta from bcc Ta": {"HSE06": 2.34, "r²SCAN+rVV10": 2.32, "rev-vdW-DF2": 2.01}, "S-rich, with Ta from bcc Ta": {"HSE06": -2.96, "r²SCAN+rVV10": -2.87, "rev-vdW-DF2": -2.68}}, "charge_with_the_Fermi_level_at_mid_gap": {"HSE06": "+1", "screened hybrid": "+1", "r²SCAN+rVV10": "+1", "rev-vdW-DF2": "+1"}, "charges_stable_within_the_gap": {"HSE06": [1, 0, -1], "screened hybrid": [1, 0, -1, -2]}, "charge_transition_levels": [{"transition": "(+1/0)", "from_the_vacuum_eV": {"HSE06": -5.52, "screened hybrid": -5.55, "r²SCAN+rVV10": -5.59, "rev-vdW-DF2": -5.73, "r²SCAN+rVV10 with spin–orbit coupling": -5.6}, "above_the_valence_band_eV": {"HSE06": 1.59, "screened hybrid": 1.95, "r²SCAN+rVV10": 1.21, "rev-vdW-DF2": 0.86, "r²SCAN+rVV10 with spin–orbit coupling": 1.16}, "below_the_conduction_band_eV": {"HSE06": 0.47, "screened hybrid": 0.9, "r²SCAN+rVV10": 0.33, "rev-vdW-DF2": 0.27, "r²SCAN+rVV10 with spin–orbit coupling": 0.33}}, {"transition": "(0/-1)", "from_the_vacuum_eV": {"HSE06": -5.08, "screened hybrid": -5.1, "r²SCAN+rVV10": -5.16, "r²SCAN+rVV10 with spin–orbit coupling": -5.16}, "above_the_valence_band_eV": {"HSE06": 2.02, "screened hybrid": 2.41, "r²SCAN+rVV10": 1.64, "r²SCAN+rVV10 with spin–orbit coupling": 1.59}, "below_the_conduction_band_eV": {"HSE06": 0.03, "screened hybrid": 0.45, "r²SCAN+rVV10": -0.1, "r²SCAN+rVV10 with spin–orbit coupling": -0.1}}, {"transition": "(-1/-2)", "from_the_vacuum_eV": {"HSE06": -4.69, "screened hybrid": -4.71, "r²SCAN+rVV10": -4.83, "r²SCAN+rVV10 with spin–orbit coupling": -4.82}, "above_the_valence_band_eV": {"HSE06": 2.42, "screened hybrid": 2.8, "r²SCAN+rVV10": 1.97, "r²SCAN+rVV10 with spin–orbit coupling": 1.93}, "below_the_conduction_band_eV": {"HSE06": -0.36, "screened hybrid": 0.06, "r²SCAN+rVV10": -0.44, "r²SCAN+rVV10 with spin–orbit coupling": -0.44}}], "agreement_of_the_methods": "HSE06, r²SCAN+rVV10 and rev-vdW-DF2 agree on the sign of the formation energy from the elements, and span 0.33 eV, or 14% of the largest. HSE06, screened hybrid, r²SCAN+rVV10 and rev-vdW-DF2 agree on its charge at mid-gap. From the vacuum, the 4 functionals' (+1/0) levels span 0.21 eV, or 10% of HSE06's gap. From the vacuum, the 3 functionals' (0/-1) levels span 0.08 eV, or 4% of HSE06's gap. From the vacuum, the 3 functionals' (-1/-2) levels span 0.14 eV, or 7% of HSE06's gap.", "states": [{"charge": 1, "method": "HSE06", "net_spin_μB": 0, "structure": "One Ta lies on a site of Zr, with 6 S at 2.45 (×2), 2.46 (×3) and 2.48 Å and 6 Zr at 3.69 (×4) and 3.70 (×2) Å.", "Bader_charges_e": ["Ta +2.32"], "one_electron_levels_in_the_gap_eV": {"HSE06": ["1.94: empty, 47% on Zr, 39% on S, 14% on Ta"], "r²SCAN+rVV10 with spin–orbit coupling": ["1.37 (×2): empty"]}, "charge_correction_eV": 0.44, "nearest_atoms": ["Ta 0.00 0.00 -0.01", "S -0.01 -2.00 -1.41", "S 1.74 1.02 -1.41", "S 1.73 -0.99 1.41", "S -1.75 -0.99 1.41", "S -0.01 2.02 1.41", "S -1.75 1.02 -1.41", "Zr 1.84 -3.19 0.01", "Zr -1.85 3.20 0.01", "Zr 3.69 0.01 0.01", "Zr -1.86 -3.18 0.02", "Zr 1.83 3.21 0.02", "Zr -3.70 0.01 0.00"]}, {"charge": 0, "method": "HSE06", "net_spin_μB": 1, "structure": "One Ta lies on a site of Zr, with 6 S at 2.48 Å and 6 Zr at 3.65 (×5) and 3.66 Å.", "largest_moments_μB": ["Ta 0.41"], "Bader_charges_e": ["Ta +2.17"], "one_electron_levels_in_the_gap_eV": {"HSE06": ["1.50: up, filled, 39% on S, 32% on Ta, 30% on Zr"], "r²SCAN+rVV10 with spin–orbit coupling": ["1.28: filled"]}, "nearest_atoms": ["Ta 0.00 0.00 -0.01", "S 0.00 -2.03 -1.43", "S -1.76 -1.01 1.42", "S 1.76 1.02 -1.42", "S 0.00 2.03 1.42", "S 1.76 -1.01 1.43", "S -1.76 1.02 -1.43", "Zr -1.82 3.16 0.00", "Zr 1.82 -3.16 0.00", "Zr -3.65 0.00 0.00", "Zr 3.65 0.00 0.00", "Zr -1.83 -3.16 0.00", "Zr 1.82 3.17 0.00"]}, {"charge": -1, "method": "HSE06", "net_spin_μB": 2, "structure": "One Ta lies on a site of Zr, with 6 S at 2.50 (×4) and 2.54 (×2) Å and 6 Zr at 3.56 (×4) and 3.67 (×2) Å.", "largest_moments_μB": ["Ta 0.79", "Zr 0.12", "Zr 0.12", "Zr 0.12", "Zr 0.12", "S 0.07", "S 0.07"], "Bader_charges_e": ["Ta +2.00"], "one_electron_levels_in_the_gap_eV": {"HSE06": ["1.52 (×2): up, filled, 38% on S, 31% on Ta, 31% on Zr"], "r²SCAN+rVV10 with spin–orbit coupling": ["1.28: filled", "1.38: filled"]}, "charge_correction_eV": 0.43, "nearest_atoms": ["Ta 0.00 0.00 0.00", "S -1.76 -1.04 1.44", "S 0.02 2.05 1.44", "S -0.02 -2.05 -1.44", "S 1.76 1.04 -1.44", "S -1.78 1.03 -1.50", "S 1.78 -1.03 1.50", "Zr -1.77 3.09 -0.04", "Zr 1.78 -3.09 0.04", "Zr 3.56 0.01 0.04", "Zr -3.56 -0.01 -0.04", "Zr 1.83 3.17 0.00", "Zr -1.83 -3.17 0.00"]}, {"charge": -2, "method": "HSE06", "net_spin_μB": 3, "structure": "One Ta lies on a site of Zr, with 6 S at 2.53 (×5) and 2.54 Å and 6 Zr at 3.55 (×3) and 3.57 (×3) Å.", "largest_moments_μB": ["Ta 0.97", "Zr 0.16", "Zr 0.16", "Zr 0.15", "Zr 0.15", "Zr 0.15", "Zr 0.14"], "Bader_charges_e": ["Ta +1.92"], "one_electron_levels_in_the_gap_eV": {"HSE06": ["1.62 (×3): up, filled, 39% on S, 36% on Zr, 26% on Ta"], "r²SCAN+rVV10 with spin–orbit coupling": ["1.29: filled", "1.37 (×2): filled"]}, "charge_correction_eV": 1.75, "nearest_atoms": ["Ta 0.00 0.00 0.00", "S -1.78 1.03 -1.47", "S 1.77 -1.02 1.49", "S -0.01 2.06 1.48", "S -1.79 -1.02 1.48", "S 1.77 1.04 -1.48", "S -0.01 -2.05 -1.48", "Zr 1.77 -3.08 0.00", "Zr 3.55 0.01 0.00", "Zr -1.79 -3.08 0.00", "Zr 1.77 3.09 0.00", "Zr -3.57 0.01 0.00", "Zr -1.79 3.10 0.00"]}], "run_times": ["r²SCAN+rVV10 single point in our DFT code (36 atoms): 11 s on 4 vCPUs (AMD EPYC).", "r²SCAN+rVV10 rough relaxations of the search, up to eight in turn, in our DFT code, 13 runs (36 atoms): 40 to 1,797 s each on 4 vCPUs (AMD EPYC, Intel Xeon).", "relaxations with a learned potential, and not DFT (36 atoms): 13 s on one shared H100.", "relaxations with the learned potential PET-MAD, and not DFT (36 atoms): 83 s on 16 vCPUs (AMD EPYC).", "r²SCAN+rVV10 single point in our DFT code, 6 runs (108 atoms): 29 to 119 s each on 16 vCPUs (AMD EPYC, Intel Xeon).", "r²SCAN+rVV10 relaxation in our DFT code, 7 runs (108 atoms): 65 to 381 s each on 16 vCPUs (AMD EPYC, Intel Xeon).", "HSE06 single point in our DFT code (108 atoms): 15 s on one H200.", "HSE06 relaxation in our DFT code, 4 runs (108 atoms): 11 to 24 s each on one H200.", "HSE06 search for a lower electronic state in our DFT code, 4 runs (108 atoms): 29 to 38 s each on one H200.", "r²SCAN+rVV10 search for a lower electronic state in our DFT code, 5 runs (108 atoms): 139 to 2,442 s each on 16 vCPUs (AMD EPYC, Intel Xeon).", "screened hybrid single point in our DFT code (108 atoms): 24 s on one H100.", "screened hybrid single point with a search for a lower electronic state in our DFT code, 4 runs (108 atoms): 35 to 103 s each on one H200.", "rev-vdW-DF2 single point in our DFT code (108 atoms): 21 s on 16 vCPUs (AMD EPYC).", "rev-vdW-DF2 relaxation with a search for a lower electronic state in our DFT code, 4 runs (108 atoms): 125 to 277 s each on 16 vCPUs (AMD EPYC, Intel Xeon).", "r²SCAN+rVV10 spin–orbit single point in our DFT code (108 atoms): 16 s on one H200.", "r²SCAN+rVV10 spin–orbit single point with a search for a lower electronic state in our DFT code, 4 runs (108 atoms): 15 to 32 s each on one H200."]}